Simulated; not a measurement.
{"subject": "A step of wet etching: the Si–N bond of Si(OH)₃–N(SiH₃)₂, attacked in water by HF with HCl, with 3 further water molecules", "context": "The cluster is a free molecule that stands for one site of silicon nitride, with no lattice to hold it. The etchant is met in HF–HCl cleans. Clusters and etchants are crossed systematically, so this needn't be a workable etch, and one step's rate isn't a film's etch rate.", "cluster_smiles": "O[Si:1](O)(O)[N:2]([SiH3])[SiH3]", "etchant_smiles": "[FH:3].Cl", "numbered_atoms": "1 is the centre, 2 leaves it, and 3 or an atom like it attacks. Protons on N, O, S and halogens are free to move, so the names are of the starting forms.", "total_charge": 0, "method": {"search": "A learned potential (OrbMol-v2), with a correction for the solvent that we fitted to DFT, searched at random for the complexes, intermediates and saddles, with protons passing directly or by way of the other molecules. It kept only paths on which the named etchant breaks the named bond, though a water may bind the centre too, and which leave the cluster's other bonds whole. So an attack by another of the molecules, on another bond or on a capping group may be faster. Most of that search ran on a quicker network that we taught to copy the potential, which then refined the lowest. All structures are closed shells, so no path by way of radicals, or of the solid's own electrons and holes, was searched.", "structures_and_vibrations": "B3LYP-D4 in PySCF, in a C-PCM continuum of water with SMD's radii (but at least 2 Å for metals), then converged the lowest candidates, followed each saddle downhill to both its ends by relaxations in short steps, and gave the vibrations, by differences of its forces. Its basis is def2-SVP on H to F, and def2-TZVP on heavier atoms without the main groups' f functions, with diffuse functions on N, chalcogens and halogens. Every structure, vibration and energy here is from DFT or beyond. ", "energies": "Final energies are single points by PySCF, in the def2-TZVPD basis with density fitting, in SMD's continuum of water at 25 °C, with SMD18's radii for Br and I and at least 2 Å for each metal. Elements past Kr have def2's scalar-relativistic core potentials, and there is no other relativity, no spin–orbit coupling and no counterpoise correction. The second continuum is C-PCM, with 1.2 times the van der Waals radii (1.32 Å for H, and at least 2.4 Å for metals) and no surface tensions. The values in a vacuum are on the same structures. There most ions with two or more negative charges don't bind their last electrons, which only the basis holds in. CCSD(T) is a composite estimate of its basis limit in a vacuum, with ωB97M-V's solvation energy added: Hartree–Fock in quadruple zeta, MP2's correlation extrapolated from triple and quadruple zeta (both by PySCF), and Psi4's DLPNO-CCSD(T) less its local MP2 in triple zeta, with its normal cut-offs, but for a tight one on pairs and looser ones on triples. The bases are jun-cc-pV(n+d)Z for H, B to F and Al to Cl, cc-pwCVnZ for the d block, and aug-cc-pwCVnZ less its highest diffuse shell for the heavier p block, with core potentials from Cu on. The d block's outer cores and the heavier p block's d shells are correlated, and other cores are frozen. On 14 small reactions of ours, the local approximation was 0.014 eV (0.6% of their mean size) from canonical CCSD(T) on average, and at most 0.04 eV (3%), and bound every complex a little too weakly.", "charges_and_bond_orders": "Charges, Wiberg's bond orders (both in intrinsic atomic orbitals) and frontier levels are ωB97M-V's in SMD. Atoms are numbered by their lines in that point's own structure, and angles are in degrees.", "free_energies": "A free energy adds to each method's energy the zero-point and thermal terms of a rigid rotor and harmonic oscillator, with Grimme's free-rotor entropy for soft modes, at 1 mol/L. Each state is the lowest arrangement that was found for it, with no symmetry number or entropy of conformers, so values are for one bond. Changes of conformer and of hydrogen bonds, the moves of protons away from an intermediate's centre or within the reactants' and products' complexes, and a metal's uptake of water are all taken to be fast.", "barriers_and_rates": "The barrier is the largest rise in free energy along the path, from the separate reactants, their complex, or any intermediate that is reached before that rise's top. B3LYP-D4, with estimated thermal terms, judges which minima off the path are so reached. But where such a minimum seemed deep enough to raise the barrier, and its way in lay within about 30 kJ/mol of that top, ωB97M-V at 25 °C settles it for all methods. Every method's barrier is along the path that is lowest by ωB97M-V, which needn't be its own lowest. Rates are Eyring's, with no tunnelling or recrossing. The continuum is that of pure water at 25 °C at every temperature, which is a rough stand-in for a hot or concentrated bath, and its own entropy is counted in the energy. Bringing molecules together costs a gas's entropy here, so a barrier from the separate reactants probably grows too fast with temperature, by roughly 15 kJ/mol in 100 K, and these rates give no reliable activation energy."}, "known_errors": "These calculations missed their check against measurements, in every method. On 31 measured rates of molecules in water, ωB97M-V's barriers are 13 kJ/mol (17%) off on average, which is over a hundredfold in rate. It orders 49 of 53 clearly different pairs of molecules' rates rightly, but its differences are about as far off as the measured ones are large. Against 19 etch rates of Si, Ge and their compounds, each taken as one site's barrier, it's 27 kJ/mol (30%) off, and orders only 16 of 21 clear pairs rightly, so it doesn't predict selectivities. Its 22 activation energies are 30 kJ/mol (51%) too low on average. No molecule tested an oxidation, fluoride's attack on Si, or any bond of Si or Ge but Si–O, and nothing tested HfO₂, ZrO₂, a low-k film or any III–V compound but AlN. For Si–N bonds, ωB97M-V's barriers are 38 kJ/mol (40%) too low on average against six etch rates of silicon nitride, and they wrongly make it faster than silica in dilute HF. In our own tests, three new searches in place of the one, with an earlier and less thorough way of following them up, moved 102 barriers by 4 kJ/mol (6%) on average, 13 of them by over 10, and by at most 26. Converging and vibrating the structures again in a triple-zeta basis on every atom moved 21 smaller cases' barriers by 1.2 kJ/mol (1.4%) on average, and by at most 4. The forces leave out the grid's response. Adding it, on a finer grid, moved 34 structures' free energies by 0.3 kJ/mol on average (0.4% of a typical barrier), and by at most 3.", "separate_reactants": {"about": "The zero of every level is the cluster alone at 1 mol/L, and the etchant together with its waters at 1 mol/L, each in the continuum. That leaves out the coming together of Cl⁻, H₃O⁺ and HF from a dilute bath, whose free energy is +45 kJ/mol by ωB97M-V at 1 mol/L, from three waters round each.", "cluster": {"centre": "Si2", "centre's_charge": 1.9, "centre's_neighbours": [{"atoms": "Si2–N5", "group": "N(Si)(Si), which leaves", "length_ang": 1.715, "bond_order": 0.74, "charge": -1.35, "hydrogen_bonds_accepted": 0}, {"atoms": "Si2–O1", "group": "OH", "length_ang": 1.641, "bond_order": 0.75, "charge": -0.9, "hydrogen_bonds_accepted": 0, "angle_from_the_leaving_atom": 103}, {"atoms": "Si2–O3", "group": "OH", "length_ang": 1.64, "bond_order": 0.75, "charge": -0.91, "hydrogen_bonds_accepted": 0, "angle_from_the_leaving_atom": 114}, {"atoms": "Si2–O4", "group": "OH", "length_ang": 1.64, "bond_order": 0.75, "charge": -0.91, "hydrogen_bonds_accepted": 0, "angle_from_the_leaving_atom": 114}], "highest_filled_eV": -9.952, "lowest_empty_eV": 0.668}, "etchant_with_its_waters": {"molecules": "Cl⁻ + HF + H₃O⁺ + 2 H₂O", "highest_filled_eV": -9.801, "imaginary_modes_counted_as_real_per_cm": ["38i"]}}, "mechanism": "associative: the centre takes a new group, and the bond breaks afterwards", "lowest_path_found": [{"point": "the reactants' complex", "molecules": "Si₃H₉NO₃ + HF + Cl⁻ + H₃O⁺ + 2 H₂O", "free_energy_at_25_C_kJ_per_mol": {"ωB97M-V": 17.0, "PBE0-D3(BJ)": 12.0, "r²SCAN-D4": 12.8, "LC-ωPBE-D3(BJ)": 18.2, "ωB97M-V in C-PCM": 16.1}, "energy_without_thermal_terms_by_ωB97M-V_kJ_per_mol": -49.4, "centre": "Si2", "centre's_charge": 1.9, "centre's_neighbours": [{"atoms": "Si2–N5", "group": "N(Si)(Si), which leaves", "length_ang": 1.708, "bond_order": 0.76, "charge": -1.35, "hydrogen_bonds_accepted": 0}, {"atoms": "Si2–O1", "group": "OH", "length_ang": 1.639, "bond_order": 0.72, "charge": -0.87, "hydrogen_bonds_accepted": 1, "angle_from_the_leaving_atom": 109}, {"atoms": "Si2–O3", "group": "OH", "length_ang": 1.651, "bond_order": 0.7, "charge": -0.87, "hydrogen_bonds_accepted": 1, "angle_from_the_leaving_atom": 109}, {"atoms": "Si2–O4", "group": "OH", "length_ang": 1.633, "bond_order": 0.77, "charge": -0.9, "hydrogen_bonds_accepted": 0, "angle_from_the_leaving_atom": 114}]}, {"point": "saddle 1", "what": "Between the two ends of its descents, Si2–F8 forms and H22 moves from F8 to O12.", "unstable_mode_per_cm": "190i", "that_mode_mostly_changes": ["Si2–F8", "O12–H22", "F8–H22"], "free_energy_at_25_C_kJ_per_mol": {"ωB97M-V": 50.0, "PBE0-D3(BJ)": 56.9, "r²SCAN-D4": 53.5, "LC-ωPBE-D3(BJ)": 56.1, "ωB97M-V in C-PCM": 46.3}, "energy_without_thermal_terms_by_ωB97M-V_kJ_per_mol": -23.1, "centre": "Si2", "centre's_charge": 1.88, "centre's_neighbours": [{"atoms": "Si2–N5", "group": "NH(Si)(Si), which leaves", "length_ang": 1.879, "bond_order": 0.5, "charge": -1.1, "hydrogen_bonds_accepted": 0}, {"atoms": "Si2–O1", "group": "OH", "length_ang": 1.631, "bond_order": 0.76, "charge": -0.89, "hydrogen_bonds_accepted": 0, "angle_from_the_leaving_atom": 95}, {"atoms": "Si2–O3", "group": "OH", "length_ang": 1.614, "bond_order": 0.81, "charge": -0.92, "hydrogen_bonds_accepted": 0, "angle_from_the_leaving_atom": 100}, {"atoms": "Si2–O4", "group": "OH", "length_ang": 1.617, "bond_order": 0.78, "charge": -0.9, "hydrogen_bonds_accepted": 0, "angle_from_the_leaving_atom": 95}, {"atoms": "Si2–F8", "group": "F", "length_ang": 2.37, "bond_order": 0.16, "charge": -0.59, "hydrogen_bonds_accepted": 1, "angle_from_the_leaving_atom": 172}], "other_changing_bonds": [{"atoms": "F8–H22", "length_ang": 1.146, "bond_order": 0.4}, {"atoms": "O12–H22", "length_ang": 1.202, "bond_order": 0.42}]}, {"point": "intermediate 1", "what": "an adduct", "molecules": "Si₃H₁₀NO₃F + Cl⁻ + H₃O⁺ + 2 H₂O", "free_energy_at_25_C_kJ_per_mol": {"ωB97M-V": -2.2, "PBE0-D3(BJ)": 5.6, "r²SCAN-D4": 2.0, "LC-ωPBE-D3(BJ)": 2.8, "ωB97M-V in C-PCM": -3.7}, "energy_without_thermal_terms_by_ωB97M-V_kJ_per_mol": -89.9, "centre": "Si2", "centre's_charge": 1.9, "centre's_neighbours": [{"atoms": "Si2–N5", "group": "NH(Si)(Si), which leaves", "length_ang": 2.048, "bond_order": 0.38, "charge": -1.11, "hydrogen_bonds_accepted": 0}, {"atoms": "Si2–O1", "group": "OH", "length_ang": 1.661, "bond_order": 0.71, "charge": -0.9, "hydrogen_bonds_accepted": 0, "angle_from_the_leaving_atom": 84}, {"atoms": "Si2–O3", "group": "OH", "length_ang": 1.677, "bond_order": 0.67, "charge": -0.87, "hydrogen_bonds_accepted": 1, "angle_from_the_leaving_atom": 85}, {"atoms": "Si2–O4", "group": "OH", "length_ang": 1.659, "bond_order": 0.71, "charge": -0.88, "hydrogen_bonds_accepted": 1, "angle_from_the_leaving_atom": 91}, {"atoms": "Si2–F8", "group": "F", "length_ang": 1.688, "bond_order": 0.53, "charge": -0.64, "hydrogen_bonds_accepted": 0, "angle_from_the_leaving_atom": 177}]}, {"point": "saddle 2", "what": "Between the two ends of its descents, Si2–N5 breaks.", "unstable_mode_per_cm": "197i", "that_mode_mostly_changes": ["Si2–N5"], "free_energy_at_25_C_kJ_per_mol": {"ωB97M-V": -2.1, "PBE0-D3(BJ)": 9.4, "r²SCAN-D4": 3.5, "LC-ωPBE-D3(BJ)": 7.4, "ωB97M-V in C-PCM": 2.1}, "energy_without_thermal_terms_by_ωB97M-V_kJ_per_mol": -84.4, "centre": "Si2", "centre's_charge": 1.94, "centre's_neighbours": [{"atoms": "Si2–N5", "group": "NH(Si)(Si), which leaves", "length_ang": 2.374, "bond_order": 0.22, "charge": -1.13, "hydrogen_bonds_accepted": 0}, {"atoms": "Si2–O1", "group": "OH", "length_ang": 1.645, "bond_order": 0.74, "charge": -0.9, "hydrogen_bonds_accepted": 0, "angle_from_the_leaving_atom": 80}, {"atoms": "Si2–O3", "group": "OH", "length_ang": 1.668, "bond_order": 0.67, "charge": -0.86, "hydrogen_bonds_accepted": 1, "angle_from_the_leaving_atom": 81}, {"atoms": "Si2–O4", "group": "OH", "length_ang": 1.627, "bond_order": 0.78, "charge": -0.91, "hydrogen_bonds_accepted": 0, "angle_from_the_leaving_atom": 87}, {"atoms": "Si2–F8", "group": "F", "length_ang": 1.654, "bond_order": 0.57, "charge": -0.62, "hydrogen_bonds_accepted": 0, "angle_from_the_leaving_atom": 176}]}, {"point": "the products' complex", "molecules": "SiH₃O₃F + Si₂H₈N⁺ + Cl⁻ + 3 H₂O", "free_energy_at_25_C_kJ_per_mol": {"ωB97M-V": -44.2, "PBE0-D3(BJ)": -43.2, "r²SCAN-D4": -42.5, "LC-ωPBE-D3(BJ)": -37.3, "ωB97M-V in C-PCM": -51.5}, "energy_without_thermal_terms_by_ωB97M-V_kJ_per_mol": -113.8, "centre": "Si2", "centre's_charge": 1.99, "centre's_neighbours": [{"atoms": "Si2–N5", "group": "NH₂(Si)(Si), which leaves", "length_ang": 3.812, "bond_order": 0, "charge": -0.96, "hydrogen_bonds_accepted": 0}, {"atoms": "Si2–O1", "group": "OH", "length_ang": 1.621, "bond_order": 0.78, "charge": -0.94, "hydrogen_bonds_accepted": 0}, {"atoms": "Si2–O3", "group": "OH", "length_ang": 1.626, "bond_order": 0.75, "charge": -0.92, "hydrogen_bonds_accepted": 1}, {"atoms": "Si2–O4", "group": "OH", "length_ang": 1.624, "bond_order": 0.77, "charge": -0.93, "hydrogen_bonds_accepted": 0}, {"atoms": "Si2–F8", "group": "F", "length_ang": 1.607, "bond_order": 0.62, "charge": -0.59, "hydrogen_bonds_accepted": 0}]}], "barrier": {"at_25_C_kJ_per_mol": {"ωB97M-V": 50.0, "PBE0-D3(BJ)": 56.9, "r²SCAN-D4": 53.5, "LC-ωPBE-D3(BJ)": 56.1, "ωB97M-V in C-PCM": 46.3}, "range_over_the_methods_kJ_per_mol": 10.6, "that_range_as_percent_of_ωB97M-V's_barrier": 21, "by_ωB97M-V_it_runs": "from the separate reactants to saddle 1", "its_parts_by_ωB97M-V_kJ_per_mol": {"energy_in_a_vacuum": -60.3, "the_continuum": 37.2, "zero_point_energy": 15.2, "thermal_enthalpy": -2.0, "minus_T_times_entropy": 59.8}, "the_same_rise_by_the_structures'_B3LYP-D4_kJ_per_mol": 55.4}, "rates": [{"celsius": 25, "barrier_by_ωB97M-V_kJ_per_mol": 50.0, "log10_of_the_rate_per_second_with_1_mol_per_L_of_etchant_with_its_parts_together": {"ωB97M-V": 4.0, "PBE0-D3(BJ)": 2.8, "r²SCAN-D4": 3.4, "LC-ωPBE-D3(BJ)": 3.0, "ωB97M-V in C-PCM": 4.7}}, {"celsius": 80, "barrier_by_ωB97M-V_kJ_per_mol": 61.0, "log10_of_the_rate_per_second_with_1_mol_per_L_of_etchant_with_its_parts_together": {"ωB97M-V": 3.8, "PBE0-D3(BJ)": 2.8, "r²SCAN-D4": 3.3, "LC-ωPBE-D3(BJ)": 2.9, "ωB97M-V in C-PCM": 4.4}}], "ways_into_side_wells": [{"from": "the reactants' complex", "to": "an adduct", "point": "saddle 3", "what": "Between the two ends of its descents, Si2–F8 forms, H24 moves from O10 to O11, H25 moves from F8 to O10 and H29 moves from O12 to O1.", "unstable_mode_per_cm": "205i", "that_mode_mostly_changes": ["Si2–F8", "F8–H25"], "free_energy_at_25_C_kJ_per_mol": {"ωB97M-V": 64.9, "PBE0-D3(BJ)": 70.7, "r²SCAN-D4": 61.9, "LC-ωPBE-D3(BJ)": 70.1, "ωB97M-V in C-PCM": 71.8}, "energy_without_thermal_terms_by_ωB97M-V_kJ_per_mol": -5.8, "centre": "Si2", "centre's_charge": 1.85, "centre's_neighbours": [{"atoms": "Si2–N5", "group": "N(Si)(Si), which leaves", "length_ang": 1.72, "bond_order": 0.75, "charge": -1.33, "hydrogen_bonds_accepted": 0}, {"atoms": "Si2–O1", "group": "OH", "length_ang": 1.741, "bond_order": 0.56, "charge": -0.81, "hydrogen_bonds_accepted": 1, "angle_from_the_leaving_atom": 100}, {"atoms": "Si2–O3", "group": "OH", "length_ang": 1.649, "bond_order": 0.75, "charge": -0.9, "hydrogen_bonds_accepted": 0, "angle_from_the_leaving_atom": 122}, {"atoms": "Si2–O4", "group": "OH", "length_ang": 1.643, "bond_order": 0.76, "charge": -0.91, "hydrogen_bonds_accepted": 0, "angle_from_the_leaving_atom": 114}, {"atoms": "Si2–F8", "group": "F", "length_ang": 2.194, "bond_order": 0.2, "charge": -0.59, "hydrogen_bonds_accepted": 1, "angle_from_the_leaving_atom": 83}], "other_changing_bonds": [{"atoms": "O1–H29", "length_ang": 1.359, "bond_order": 0.29}, {"atoms": "F8–H25", "length_ang": 1.258, "bond_order": 0.3}, {"atoms": "O10–H24", "length_ang": 1.031, "bond_order": 0.64}, {"atoms": "O10–H25", "length_ang": 1.11, "bond_order": 0.52}, {"atoms": "O11–H24", "length_ang": 1.525, "bond_order": 0.19}, {"atoms": "O12–H29", "length_ang": 1.097, "bond_order": 0.54}]}, {"from": "the reactants' complex", "to": "an adduct", "point": "saddle 4", "what": "Between the two ends of its descents, Si2–F8 forms, H22 moves from F8 to O12 and H29 moves from O12 to O11.", "unstable_mode_per_cm": "154i", "that_mode_mostly_changes": ["Si2–F8", "F8–H22"], "free_energy_at_25_C_kJ_per_mol": {"ωB97M-V": 70.4, "PBE0-D3(BJ)": 75.7, "r²SCAN-D4": 67.3, "LC-ωPBE-D3(BJ)": 76.2, "ωB97M-V in C-PCM": 79.0}, "energy_without_thermal_terms_by_ωB97M-V_kJ_per_mol": -5.0, "centre": "Si2", "centre's_charge": 1.86, "centre's_neighbours": [{"atoms": "Si2–N5", "group": "N(Si)(Si), which leaves", "length_ang": 1.724, "bond_order": 0.74, "charge": -1.33, "hydrogen_bonds_accepted": 0}, {"atoms": "Si2–O1", "group": "OH", "length_ang": 1.66, "bond_order": 0.72, "charge": -0.88, "hydrogen_bonds_accepted": 1, "angle_from_the_leaving_atom": 117}, {"atoms": "Si2–O3", "group": "OH", "length_ang": 1.679, "bond_order": 0.66, "charge": -0.82, "hydrogen_bonds_accepted": 1, "angle_from_the_leaving_atom": 118}, {"atoms": "Si2–O4", "group": "OH", "length_ang": 1.675, "bond_order": 0.67, "charge": -0.92, "hydrogen_bonds_accepted": 0, "angle_from_the_leaving_atom": 104}, {"atoms": "Si2–F8", "group": "F", "length_ang": 2.183, "bond_order": 0.21, "charge": -0.62, "hydrogen_bonds_accepted": 1, "angle_from_the_leaving_atom": 83}], "other_changing_bonds": [{"atoms": "F8–H22", "length_ang": 1.363, "bond_order": 0.24}, {"atoms": "O11–H29", "length_ang": 1.441, "bond_order": 0.24}, {"atoms": "O12–H22", "length_ang": 1.06, "bond_order": 0.59}, {"atoms": "O12–H29", "length_ang": 1.062, "bond_order": 0.59}], "other_imaginary_modes_counted_as_real_per_cm": ["8i"]}, {"from": "an adduct", "to": "an adduct", "point": "saddle 5", "what": "Between the two ends of its descents, H15 moves from O12 to O3.", "unstable_mode_per_cm": "471i", "that_mode_mostly_changes": ["O3–H15", "O12–H15"], "free_energy_at_25_C_kJ_per_mol": {"ωB97M-V": 35.5, "PBE0-D3(BJ)": 37.6, "r²SCAN-D4": 30.3, "LC-ωPBE-D3(BJ)": 38.6, "ωB97M-V in C-PCM": 36.7}, "energy_without_thermal_terms_by_ωB97M-V_kJ_per_mol": -38.6, "centre": "Si2", "centre's_charge": 1.88, "centre's_neighbours": [{"atoms": "Si2–N5", "group": "N(Si)(Si), which leaves", "length_ang": 1.744, "bond_order": 0.71, "charge": -1.34, "hydrogen_bonds_accepted": 0}, {"atoms": "Si2–O1", "group": "OH", "length_ang": 1.674, "bond_order": 0.7, "charge": -0.87, "hydrogen_bonds_accepted": 1, "angle_from_the_leaving_atom": 121}, {"atoms": "Si2–O3", "group": "OH", "length_ang": 1.815, "bond_order": 0.46, "charge": -0.77, "hydrogen_bonds_accepted": 1, "angle_from_the_leaving_atom": 92}, {"atoms": "Si2–O4", "group": "OH", "length_ang": 1.705, "bond_order": 0.63, "charge": -0.82, "hydrogen_bonds_accepted": 1, "angle_from_the_leaving_atom": 119}, {"atoms": "Si2–F8", "group": "F", "length_ang": 1.723, "bond_order": 0.49, "charge": -0.63, "hydrogen_bonds_accepted": 0, "angle_from_the_leaving_atom": 93}], "other_changing_bonds": [{"atoms": "O3–H15", "length_ang": 1.21, "bond_order": 0.41}, {"atoms": "O12–H15", "length_ang": 1.203, "bond_order": 0.42}]}], "net_reaction": {"about": "That bond's reaction with the neutral reagent, between separate molecules in the continuum with no explicit water, each at 1 mol/L but for water, which is pure. Against eight measured equilibria, ωB97M-V's net reactions are 28 kJ/mol (109%) too favourable for the four in which HF replaces a borate's OH, and 6 (47%) off on average for the rest. Against the NBS tables (Wagman et al., J. Phys. Chem. Ref. Data 11, Suppl. 2, 1982), ωB97M-V in SMD hydrates a lone HF 14 kJ/mol (43%) too weakly, and a water 4 kJ/mol (16%) too strongly, which by itself makes the side with HF too high.", "smiles": "F + O[Si](O)(O)N([SiH3])[SiH3] >> O[Si](O)(O)F + [SiH3]N[SiH3]", "free_energy_at_25_C_kJ_per_mol": {"ωB97M-V": -73.8, "PBE0-D3(BJ)": -70.1, "r²SCAN-D4": -79.3, "LC-ωPBE-D3(BJ)": -67.3, "CCSD(T)": -74.5, "ωB97M-V in C-PCM": -73.9}, "energy_without_thermal_terms_by_ωB97M-V_kJ_per_mol": -60.0}, "other_saddles_or_held_points": {"about": "These are the structures' own B3LYP-D4 energies, with no thermal terms, above the reactants' complex. None is on the paths above.", "list": [{"between": ["the products' complex", "an adduct"], "is_a_saddle": true, "energy_kJ_per_mol": 20.8, "changing_bonds_ang": ["Si–N 2.44", "O–H 1.09", "O–H 1.36"]}, {"between": ["an adduct", "an adduct"], "is_a_saddle": true, "energy_kJ_per_mol": 40.2, "changing_bonds_ang": ["N–H 1.33", "O–H 1.20"]}, {"between": ["the reactants' complex", "the products' complex"], "is_a_saddle": true, "energy_kJ_per_mol": 58.8, "changing_bonds_ang": ["Si–N 1.90", "Si–F 2.25", "F–H 1.14", "O–H 1.21"]}]}, "starts_in_the_search": 9948, "series": ["Si–N(SiH₃)₂, with NH₂ or OH on the centre, in which what changes is the number of OH groups on the centre", "Si(OH)₃ bound to N, in which what changes is the group that leaves", "Si(OH)₃ bound to SiH₃ through a bridge, in which what changes is the bridge", "Si(OH)₃–N(SiH₃)₂ with each etchant"], "structures_ang": {"the separate cluster": ["O 1.370 1.654 0.759", "Si 0.498 1.068 -0.501", "O 1.405 0.837 -1.848", "O -0.605 2.141 -1.068", "N -0.192 -0.372 0.126", "Si 0.093 -0.876 1.779", "Si -1.209 -1.384 -0.876", "H 1.863 2.482 0.658", "H 2.133 0.199 -1.802", "H -1.312 2.427 -0.471", "H 1.529 -1.132 2.041", "H -0.408 0.120 2.756", "H -0.659 -2.144 1.958", "H -0.630 -2.744 -1.007", "H -2.565 -1.513 -0.288", "H -1.310 -0.761 -2.216"], "the reactants' complex": ["O 0.368 0.636 -0.941", "Si 1.088 1.016 0.481", "O -0.114 1.533 1.488", "O 2.170 2.197 0.162", "N 1.781 -0.398 1.141", "Si 3.138 -1.192 0.366", "Si 1.089 -1.140 2.571", "F -2.860 -1.133 0.392", "Cl -1.818 2.359 -2.209", "O -2.656 1.208 0.569", "O -2.248 -0.509 -3.394", "O -1.080 -1.499 -1.378", "H -0.234 1.289 -1.393", "H 0.074 2.133 2.226", "H -2.159 0.448 -3.157", "H 4.318 -1.219 1.265", "H 3.469 -0.440 -0.866", "H 2.788 -2.590 0.014", "H 1.145 -0.228 3.737", "H 1.909 -2.344 2.854", "H -0.318 -1.549 2.345", "H -2.782 -0.025 0.480", "H 2.780 2.492 0.856", "H -2.521 1.580 -0.342", "H -1.792 1.371 1.027", "H -1.768 -0.615 -4.231", "H -1.552 -1.178 -2.249", "H -0.428 -0.757 -1.166", "H -1.786 -1.450 -0.652"], "saddle 1": ["O -2.570 -0.797 -0.818", "Si -1.066 -0.263 -0.483", "O -0.765 1.286 -0.821", "O -0.157 -1.033 0.611", "N -0.275 -1.087 -1.975", "Si 1.554 -1.186 -1.829", "Si -1.014 -2.711 -2.422", "F -2.291 0.559 1.373", "Cl 0.825 -0.429 3.487", "O 2.687 1.303 1.620", "O 0.608 2.830 0.877", "O -0.998 1.918 2.781", "H -3.258 -0.557 -0.178", "H -0.262 1.883 -0.203", "H 0.014 -0.772 1.548", "H 1.841 -2.444 -1.116", "H 2.051 -1.228 -3.219", "H 2.030 0.012 -1.117", "H 0.005 -3.377 -3.262", "H -1.223 -3.446 -1.164", "H -2.247 -2.449 -3.182", "H -1.696 1.245 2.071", "H 0.849 3.742 0.655", "H 2.191 0.693 2.217", "H 2.981 0.744 0.883", "H 1.453 2.347 1.095", "H -0.468 -0.456 -2.770", "H -0.415 2.424 2.145", "H -0.385 1.250 3.196"], "intermediate 1": ["O 2.263 1.108 1.354", "Si 1.243 -0.094 0.834", "O 1.458 -0.813 -0.666", "O -0.159 -0.432 1.654", "N 0.327 1.414 -0.207", "Si 1.107 1.735 -1.805", "Si 0.117 2.914 0.781", "F 2.078 -1.313 1.652", "Cl -2.800 0.681 0.432", "O -0.554 -1.897 -2.192", "O -2.386 -2.159 -0.466", "O -1.053 -3.004 1.535", "H 2.948 0.824 1.977", "H 2.067 -1.569 -0.663", "H -0.657 -2.124 1.755", "H 2.570 1.652 -1.663", "H 0.563 0.804 -2.809", "H 0.734 3.124 -2.176", "H -0.162 2.556 2.183", "H 1.345 3.720 0.642", "H -1.024 3.657 0.203", "H -1.903 -2.578 0.349", "H -0.790 -1.276 -2.899", "H -0.638 1.083 -0.398", "H 0.176 -1.459 -1.690", "H -2.615 -1.216 -0.186", "H -1.666 -2.062 -1.213", "H -1.008 -0.017 1.375", "H -1.579 -3.261 2.308"], "saddle 2": ["O 2.643 0.377 1.490", "Si 1.529 -0.754 1.061", "O 1.448 -1.226 -0.537", "O 0.165 -0.935 1.930", "N 0.539 1.191 0.128", "Si 1.297 1.574 -1.434", "Si 0.516 2.500 1.329", "F 2.321 -2.084 1.644", "Cl -2.572 0.360 1.204", "O -0.882 -1.816 -1.648", "O -2.333 -2.651 0.274", "O -2.262 0.320 -1.930", "H 3.403 0.042 1.991", "H 2.024 -1.970 -0.778", "H -2.522 0.437 -0.985", "H 2.756 1.377 -1.334", "H 0.707 0.737 -2.496", "H 1.042 3.004 -1.754", "H 0.347 1.963 2.693", "H 1.795 3.233 1.205", "H -0.599 3.429 1.024", "H -3.091 0.162 -2.409", "H -1.395 -0.944 -1.851", "H -0.431 0.885 -0.025", "H 0.013 -1.567 -1.262", "H -2.513 -1.773 0.688", "H -1.422 -2.250 -0.881", "H -0.673 -0.465 1.717", "H -1.851 -3.156 0.950"], "the products' complex": ["O 2.956 0.450 -0.116", "Si 2.076 0.014 -1.405", "O 0.604 0.705 -1.422", "O 1.922 -1.586 -1.637", "N -1.552 -0.854 -0.619", "Si -2.598 0.024 0.594", "Si -2.322 -1.648 -2.072", "F 2.920 0.524 -2.673", "Cl 0.381 -2.880 0.737", "O 0.480 1.990 2.489", "O 0.061 2.834 -0.050", "O 1.780 -0.437 2.149", "H 0.922 1.112 2.421", "H 0.443 1.574 -0.923", "H -0.992 -1.592 -0.105", "H -3.041 1.263 -0.071", "H -1.745 0.271 1.768", "H -3.722 -0.887 0.886", "H -3.091 -2.791 -1.547", "H -1.211 -2.057 -2.950", "H -3.188 -0.623 -2.685", "H 0.645 3.587 -0.227", "H 1.106 2.548 2.975", "H 0.236 2.579 0.895", "H 1.296 -1.239 1.835", "H 2.615 0.167 0.773", "H -0.797 -0.197 -0.959", "H 1.467 -2.107 -0.931", "H 2.348 -0.742 2.873"], "saddle 3": ["O 0.908 1.491 -1.059", "Si 0.453 0.250 0.075", "O -0.687 1.228 0.755", "O -0.028 -0.950 -0.939", "N 1.970 -0.026 0.836", "Si 2.400 -1.575 1.523", "Si 3.103 1.293 0.995", "F -0.278 -1.125 1.620", "Cl -2.198 0.057 -3.030", "O -2.227 -2.309 0.985", "O -3.621 -0.607 -0.314", "O -0.888 2.612 -2.292", "H 1.561 1.229 -1.727", "H -1.150 0.828 1.504", "H -1.991 -3.051 0.402", "H 3.879 -1.694 1.401", "H 1.802 -2.696 0.767", "H 2.083 -1.701 2.966", "H 4.047 0.949 2.086", "H 3.890 1.526 -0.243", "H 2.403 2.550 1.352", "H -1.445 1.813 -2.591", "H -0.630 -0.683 -1.668", "H -2.804 -1.657 0.432", "H -1.295 -1.779 1.274", "H -4.522 -0.909 -0.510", "H -3.219 -0.391 -1.190", "H -1.446 3.153 -1.702", "H -0.067 2.178 -1.708"], "saddle 4": ["O -1.529 0.591 -0.442", "Si -0.439 -0.189 0.538", "O 1.172 0.278 0.475", "O -0.717 0.647 1.963", "N -0.783 -1.826 0.957", "Si -0.669 -2.275 2.641", "Si -1.251 -3.024 -0.225", "F 0.165 -1.067 -1.366", "Cl 1.744 4.416 -0.613", "O 2.165 2.367 1.411", "O -0.302 2.578 -2.058", "O 0.729 0.546 -3.081", "H -1.700 0.156 -1.291", "H 1.678 -0.099 -0.262", "H -1.643 0.770 2.212", "H -0.605 -3.756 2.712", "H -1.838 -1.827 3.440", "H 0.563 -1.728 3.257", "H -2.129 -2.452 -1.271", "H -0.116 -3.750 -0.845", "H -2.055 -4.041 0.506", "H 0.480 -0.204 -2.374", "H 2.053 3.107 0.693", "H 3.120 2.233 1.560", "H 1.758 1.473 1.033", "H -0.811 2.130 -1.349", "H 0.354 3.159 -1.597", "H 0.281 0.339 -3.920", "H 0.324 1.451 -2.702"], "saddle 5": ["O -1.587 -0.528 -0.538", "Si -0.552 -0.186 0.734", "O 0.689 0.276 -0.508", "O 0.544 -1.371 1.284", "N -0.525 1.402 1.452", "Si -0.133 2.801 0.488", "Si -1.016 1.599 3.113", "F -1.697 -0.769 1.882", "Cl 1.654 -3.481 -2.424", "O 2.520 -2.297 0.115", "O -1.673 -0.172 -3.242", "O 0.895 -0.534 -2.770", "H -2.450 -0.858 -0.248", "H 1.585 0.422 -0.168", "H 0.793 -0.154 -1.634", "H -0.780 2.748 -0.845", "H -0.656 3.997 1.197", "H 1.327 2.999 0.299", "H -0.435 0.543 3.976", "H -0.492 2.906 3.588", "H -2.489 1.619 3.305", "H 0.232 -1.918 2.022", "H -1.886 0.742 -3.487", "H 2.217 -2.746 -0.760", "H 1.666 -1.910 0.629", "H 2.938 -2.980 0.671", "H -1.751 -0.207 -2.257", "H 1.098 -1.509 -2.741", "H -0.036 -0.432 -3.133"]}, "run_times": ["search by a learned potential (OrbMol-v2) plus a model of solvation (29 atoms): 773 s on 32 vCPUs (AMD EPYC).", "convergence of saddles, with the descents to their ends, by B3LYP-D4 in C-PCM water, in PySCF, 8 runs (29 atoms): 459 to 961 s each on 16 vCPUs (AMD EPYC, Intel Xeon).", "relaxation of the lowest candidates by B3LYP-D4 in C-PCM water, in PySCF, 4 runs (29 atoms): 148 to 542 s each on 16 vCPUs (AMD EPYC).", "vibrations by B3LYP-D4 in C-PCM water, in PySCF, 8 runs (29 atoms): 528 to 988 s each on 32 vCPUs (AMD EPYC, Intel Xeon).", "def2-TZVPD single points in PySCF, in four functionals in SMD water, and in ωB97M-V also in C-PCM and a vacuum, 11 runs (29 atoms): 555 to 730 s each on 8 vCPUs (AMD EPYC, Intel Xeon).", "search by a learned potential (OrbMol-v2) plus a model of solvation, 4 runs (13 to 16 atoms): 117 to 255 s each on 16 vCPUs (AMD EPYC, Intel Xeon).", "relaxation of the lowest candidates by B3LYP-D4 in C-PCM water, in PySCF, 10 runs (2 to 16 atoms): 12 to 279 s each on 4 vCPUs (AMD EPYC, Intel Xeon).", "vibrations by B3LYP-D4 in C-PCM water, in PySCF (16 atoms): 222 s on 16 vCPUs (Intel Xeon).", "vibrations by B3LYP-D4 in C-PCM water, in PySCF, 5 runs (2 to 13 atoms): 7 to 188 s each on 4 vCPUs (AMD EPYC).", "def2-TZVPD single points in PySCF, in four functionals in SMD water, and in ωB97M-V also in C-PCM and a vacuum, 6 runs (2 to 16 atoms): 11 to 285 s each on 4 vCPUs (AMD EPYC).", "search by a learned potential (OrbMol-v2) plus a model of solvation, 3 runs (2 to 10 atoms): 11 to 142 s each on 4 vCPUs (AMD EPYC)."]}